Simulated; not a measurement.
{"series": "The Pt vacancy on PtAl2 (fluorite)", "what_changes": "the face", "about": "These values are gathered from the members' own records, and the series may have further members that aren't given here. A pair of members is compared in the methods that have both. The methods disagree on it if two put it in opposite orders, each by more than any stated margin, and it's otherwise too close to tell if one is within that margin. Signs are counted likewise. A percentage is null where the mean size is within the margin. Agreement between methods doesn't show that they're right.", "quantities": [{"quantity": "its migration barrier in the easiest direction, in eV", "methods_and_checks": ["Plane-wave DFT, on the structures of each member's meta-GGA, which began from a learned potential's search. PBEsol and RPBE are single points. A migration barrier is the highest saddle of the lowest route found on which the defect advances without end, over the lowest form that has the same atoms, which needn't lie on that route. The faces are bare and relaxed, and are ideal cuts unless a note says otherwise. A plane's energy here is the mean of an ideal cut's two sides, so a single face of another plane can be lower. This method missed its lab check. The main method differed from 11 measured barriers of a metal's own adatom, on faces of Al, Cu, Ir, Rh and W, by 22% on average (9 too high), and gave no value for 1 more. Our limit for passing is 20%. Vacancies, formation energies and compounds' faces are unchecked."], "members": [{"member": "(110)", "note": "Its cell has 90 sites. From r²SCAN with 60 sites to r²SCAN with the 90 that are used, its barrier along [-110] goes from 1.94 to 1.58 eV. That may come from the cell, or from a form or route that one search missed. In r²SCAN the Al adatom on (110) forms for under 0.15 eV, so in equilibrium this face wouldn't stay as it was cut. In r²SCAN the Pt adatom on (110) forms for under 0.15 eV, so in equilibrium this face wouldn't stay as it was cut.", "r²SCAN": 1.58, "PBEsol": 1.5, "RPBE": 1.42}, {"member": "(111)", "note": "Its cell has 81 sites.", "r²SCAN": 2.17, "PBEsol": 2.12, "RPBE": 1.96}], "agreement": {"margin": 0.05, "all methods": {"on_each_member's_sign": {"agree": 2, "disagree": 0}, "on_each_pair's_order": {"agree": 1, "disagree": 0}}, "PBEsol against r²SCAN": {"on_each_member's_sign": {"agree": 2, "disagree": 0}, "on_each_pair's_order": {"agree": 1, "disagree": 0}, "mean_difference": -0.065, "mean_absolute_difference_as_percent_of_the_mean_size": 3.5, "mean_absolute_difference_in_changes_between_members_as_percent_of_their_mean_size": 5.1}, "RPBE against r²SCAN": {"on_each_member's_sign": {"agree": 2, "disagree": 0}, "on_each_pair's_order": {"agree": 1, "disagree": 0}, "mean_difference": -0.185, "mean_absolute_difference_as_percent_of_the_mean_size": 9.9, "mean_absolute_difference_in_changes_between_members_as_percent_of_their_mean_size": 8.5}}}, {"quantity": "its activation energy in the easiest direction, with its effective formation from the bulk at the exact composition, in eV", "methods_and_checks": ["Plane-wave DFT, on the structures of each member's meta-GGA, which began from a learned potential's search. PBEsol and RPBE are single points. A migration barrier is the highest saddle of the lowest route found on which the defect advances without end, over the lowest form that has the same atoms, which needn't lie on that route. The faces are bare and relaxed, and are ideal cuts unless a note says otherwise. A plane's energy here is the mean of an ideal cut's two sides, so a single face of another plane can be lower. This method missed its lab check. The main method differed from 11 measured barriers of a metal's own adatom, on faces of Al, Cu, Ir, Rh and W, by 22% on average (9 too high), and gave no value for 1 more. Our limit for passing is 20%. Vacancies, formation energies and compounds' faces are unchecked."], "members": [{"member": "(110)", "note": "Its cell has 90 sites. From r²SCAN with 60 sites to r²SCAN with the 90 that are used, its barrier along [-110] goes from 1.94 to 1.58 eV. That may come from the cell, or from a form or route that one search missed. In r²SCAN the Al adatom on (110) forms for under 0.15 eV, so in equilibrium this face wouldn't stay as it was cut. In r²SCAN the Pt adatom on (110) forms for under 0.15 eV, so in equilibrium this face wouldn't stay as it was cut.", "r²SCAN": 2.57, "PBEsol": 2.3, "RPBE": 2.34}, {"member": "(111)", "note": "Its cell has 81 sites.", "r²SCAN": 3.8, "PBEsol": 3.53, "RPBE": 3.42}], "agreement": {"margin": 0.05, "all methods": {"on_each_member's_sign": {"agree": 2, "disagree": 0}, "on_each_pair's_order": {"agree": 1, "disagree": 0}}, "PBEsol against r²SCAN": {"on_each_member's_sign": {"agree": 2, "disagree": 0}, "on_each_pair's_order": {"agree": 1, "disagree": 0}, "mean_difference": -0.27, "mean_absolute_difference_as_percent_of_the_mean_size": 8.5, "mean_absolute_difference_in_changes_between_members_as_percent_of_their_mean_size": 0.0}, "RPBE against r²SCAN": {"on_each_member's_sign": {"agree": 2, "disagree": 0}, "on_each_pair's_order": {"agree": 1, "disagree": 0}, "mean_difference": -0.305, "mean_absolute_difference_as_percent_of_the_mean_size": 9.6, "mean_absolute_difference_in_changes_between_members_as_percent_of_their_mean_size": 12.2}}}]}